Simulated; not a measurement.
{"formula": "ScRh2Ge", "space_group": "Cmcm", "property": "relaxed structure and formation energy", "method": {"name": "r²SCAN", "program": "dft", "known_error": "On alloys and other crystals with few anions or none in our tests, it missed measured formation enthalpies by 0.05 eV per atom and volumes by 1.5% on average. Its competing phases and elements may have used any of our builds. Put on one zero, their energies agreed within 0.13 meV per atom in nine of ten, but about one magnetic run in fifty ended in another state."}, "notes": ["A learned potential took the relaxation's first steps, and DFT finished it. No distortion of lower symmetry was looked for, except any that an order of spins or orbitals brings, so the crystal may be unstable against one.", "The hull is built from a list of measured and predicted phases of these elements, in the same method. Most of those were relaxed by a learned potential and then loosely by DFT, which in a few left the potential's cell as it was.", "In our tests the cohesive energies of 22 transition metals missed by 0.4 eV per atom on average, and a compound carries its elements' errors in proportion.", "The states at the Fermi level are averaged over about 0.1 eV.", "The formation energy is relative to hcp Sc (ferromagnetic in r²SCAN, unlike the real metal; the moments lower that metal by about 40 meV per Sc atom), fcc Rh and diamond Ge."], "values": {"formation_energy_eV_per_atom": -0.875, "energy_above_hull_meV_per_atom": 58, "cohesive_energy_eV_per_atom": 5.57, "band_gap_eV": 0.0, "states_at_fermi_level_per_eV_per_atom": 0.45, "unenhanced_sommerfeld_coefficient_mJ_per_K2_per_mol_of_atoms": 1.06, "density_g_per_cm3": 8.66, "volume_Å3_per_atom": 15.51, "magnetic_order": "none", "dimensions_of_bonding": 3, "is_polar": false, "nearest_neighbours_Å": {"Rh–Ge": 2.51, "Sc–Rh": 2.77}, "neighbours": {"Sc": "8 Rh (4 at 2.77 and 4 at 2.90 Å), 3 Ge (2 at 2.92 and 1 at 2.99 Å) and 2 Sc at 3.10 Å", "Rh": "3 Ge at 2.51 Å, 4 Sc (2 at 2.77 and 2 at 2.90 Å) and 6 Rh at 2.97 to 3.10 Å", "Ge": "6 Rh at 2.51 Å and 3 Sc (2 at 2.92 and 1 at 2.99 Å)"}, "shortest_distances_of_other_pairs_Å": {"Ge–Ge": 3.1}, "lowest_mixture_of_other_formulas": [{"formula": "Sc4Rh7Ge6", "space_group": "Im-3m", "share_of_atoms": 0.567, "formation_energy_eV_per_atom": -0.982, "structure_is_from": "the Materials Project"}, {"formula": "Sc2Rh5Ge", "space_group": "Pbam", "share_of_atoms": 0.4, "formation_energy_eV_per_atom": -0.852, "structure_is_from": "Alexandria"}, {"formula": "ScRh", "space_group": "Pm-3m", "share_of_atoms": 0.033, "formation_energy_eV_per_atom": -1.075, "structure_is_from": "the Materials Project"}], "energy_above_that_mixture_meV_per_atom": 58}, "structure": {"cell": {"a": 3.1, "b": 10.925, "c": 7.324}, "sites": [["Sc", "4c", 0, 0.0257, 0.25], ["Rh", "8f", 0, 0.3673, 0.0435], ["Ge", "4c", 0, 0.7519, 0.25]], "relaxed_in": "r²SCAN", "before_relaxation": {"source": "a calculated one from the Alexandria database", "space_group": "Cmcm", "cell": {"a": 3.114, "b": 11.043, "c": 7.375}, "sites": [["Sc", "4c", 0, 0.0252, 0.25], ["Rh", "8f", 0, 0.3678, 0.0432], ["Ge", "4c", 0, 0.7508, 0.25]]}}, "notes_on_the_results": {"notes": ["Another structure of this formula, one from Alexandria in space group I4/mmm, lies 40 meV per atom below the crystal. That structure has a formation energy of −0.914 eV per atom and 14.9 Å³ per atom, and is listed with 4 atoms in its primitive cell. On its own mesh of k-points, that structure's gap is zero in r²SCAN.", "No lower state came from starting with parallel spins."]}, "run_times": {"relaxation_and_ground_state": ["The learned potential PET-MAD, first guess at the structure, which DFT may not use (8 atoms): 11 s on 4 vCPUs (AMD EPYC).", "r²SCAN single point, 5 runs (8 atoms): from 11 s (288 k-points, light settings) to 28 s (864 k-points) on 4 vCPUs (Intel Xeon), summing to 96 s.", "r²SCAN relaxation, 2 runs (8 atoms): 10 s (288 k-points, 6 steps) and 16 s (864 k-points, 4 steps) on 16 vCPUs (Intel Xeon).", "r²SCAN single point with band energies (8 atoms, 432 k-points, bands at 330 k-points): 12 s on 16 vCPUs (Intel Xeon).", "Together these used 17 vCPU-minutes."]}}